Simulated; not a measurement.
{"formula": "Nb3VW4", "space_group": "P4/mmm", "property": "Bader charges", "method": {"name": "r²SCAN, with Bader's analysis of the density", "program": "our DFT code", "known_error": "In our tests on over 100 crystals, our DFT code's and VASP's mean charges of an element differed by 0.01 e in the median, and by about 0.3 e at most, in perchlorates, where our DFT code's match a calculation with all the electrons."}, "notes": ["A Bader charge is not an oxidation state: in a salt it's usually smaller, and in an alloy it also counts how the atoms share the space.", "Our own script averages the atoms' charges, and gives any maximum of the density on a bond between two like atoms of a non-metal or metalloid to those atoms.", "Electrons between the atoms, as in an electride, count as an atom's unless the density has a maximum there.", "The values leave out spin–orbit coupling."], "structure": {"cell": {"a": 3.191, "c": 12.749}, "sites": [["Nb", "1a", 0, 0, 0], ["Nb", "2g", 0, 0, 0.2547], ["V", "1b", 0, 0, 0.5], ["W", "2h", 0.5, 0.5, 0.1279], ["W", "2h", 0.5, 0.5, 0.3829]], "relaxed_in": "r²SCAN", "starting_structure": "a calculated one from the Alexandria database"}, "values": {"mean_charges_e": {"Nb": 0.66, "V": 0.76, "W": -0.69}, "mean_basin_volumes_Å3": {"Nb": 14.2, "V": 10.6, "W": 19.2}}, "ground_state": {"method": "r²SCAN", "program": "our DFT code", "energy_above_hull_meV_per_atom": 49, "magnetic_order": "none"}, "run_times": {"this_property": ["Our DFT code, r²SCAN single point with Bader charges (8 atoms, 676 k-points): 32 s on 4 vCPUs (AMD EPYC)."]}}